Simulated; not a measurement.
{"stack_from_the_bottom_up": "Ir(111) | ZrSi2(001)", "subject": "The electrical resistance and the adhesion of a clean, sharp join of two conductors, as at the floor of a via in a chip's wiring.", "series": ["Sharp joins with Ir(111) (what changes is the other conductor, and with it the match of the lattices)", "Sharp joins with ZrSi2(001) (what changes is the other conductor, and with it the match of the lattices)"], "method": {"structure": "Plane-wave PAW r²SCAN in our DFT code, at 0 K, with a smooth cutoff centred on 570 eV and no spin–orbit coupling. The slab has 167 atoms and 109 Å², with vacuum beyond it and a dipole correction. Its crystals share one plane lattice, at which each bulk was relaxed along the normal. Each lead's outer planes keep that bulk's spacing, and the upper ones move as one block. The rest was relaxed with 8 k-points in the plane and 0.2 eV of Gaussian smearing, without spin.", "search": "The learned potentials PET-MAD-XS and PET-MAD proposed forms, in 450 relaxations and short anneals. Those varied each crystal's translation and twin, and the number of each lead's atoms at its face (by whole formula units), which come from or go to its bulk. 2 of 2 independent searches ended within 0.01 J/m² of PET-MAD's lowest. r²SCAN relaxed 6 forms, and the lowest that kept both leads' crystals whole is given. The faces, their terminations and orientation, and the repeat were chosen, and not searched. The interfaces were kept sharp, so mixing and reaction weren't tried.", "resistance": "Landauer transmission at zero bias between two semi-infinite perfect crystals, from plane-wave PAW DFT in our DFT code, in r²SCAN, PBEsol, LAK (the meta-GGA of Lebeda, Aschebrock and Kümmel) and PBEsol+SOC (with spin–orbit coupling), all on one structure. The junction's potential comes from a slab of 312 atoms, with about 15 Å or more of each crystal, k-points that span 38 Å or more, a Gaussian smearing of 0.1 eV and no search for lower electronic states. Each crystal's potential comes from a bulk run of its own. The plane waves fade out smoothly around 570 eV in r²SCAN, 330 eV in PBEsol, 570 eV in LAK and 330 eV in PBEsol+SOC. The conductance per area, G, is averaged over the electrons' energies at 300 K, with the atoms at rest, and is summed over 44 inequivalent k-points in r²SCAN, on a fixed mesh of 14×6. With G₁ and G₂ the perfect crystals' ballistic conductances, the specific resistance is 1/G − (1/G₁ + 1/G₂)/2, a formula that takes the arriving electrons' directions to be randomised. 1 fΩ m² is 10⁻¹⁵ Ω m².", "adhesion": "The work of adhesion parts two materials. A bare lead is left with a perfect, pure face, for which any atoms come from or go to its bulk. Each half keeps the stack's plane lattice, and was shaken and relaxed by r²SCAN, with no search for reconstructions. The energies are single points with 18 k-points and 0.15 eV of smearing, extrapolated to none, each with a search for lower electronic states, which tries other magnetic orders in r²SCAN only. PBEsol and RPBE use r²SCAN's structures, scaled evenly to their own mean volume of the two leads."}, "checks_and_errors": {"resistance": "This method missed its lab check. On sharp joins of 27 pairs of elemental metals, the main method differed from the resistances measured in cold, mostly sputtered multilayers by a factor of 1.8 on average, with 16 too high, and several off by over threefold. A magnet counted by a quarter of the sum of its two spins' resistances. Without the 4 pairs that mix most in those samples the mean factor was 1.6. Where two pairs' measurements differ by over 75%, it ordered them rightly 83% of the time. Through a layer of h-BN it was many orders of magnitude under the one measurement, whose transferred sheet may not have been in clean contact. We found no usable measurement for a conducting liner, a residue or a compound's join. As a second code, SIESTA with TBtrans repeated 88 of our smaller junctions in PBEsol, on the same structures and by the same formula. Of those, 53 had a liner or residue, and 81 were drawn at random. It gave no result on 2 more. It hadn't finished 2 more. Our DFT code's whole resistance differed from SIESTA's by a median 1.9%, and by at most 17%.", "adhesion": "Works of adhesion missed our lab check, on 12 similar pairs, nearly all with Cu. Clean cells at 0 K differed from the measurements, most of which were made hot, by 99% of their size on average (10 too high).", "our_tests_of_these_stacks": "In 12 stacks, longer leads with refined k-points moved the resistance by under 4%, but by 9% through graphene. In eight, denser k-points moved the work by under 1%. Relaxing 4 Å more of each lead moved the work by up to 3%, and the resistance by up to 4% in six joins and by 5, 9 and 21% through three crystalline films. In 12 joins drawn at random, a search of twice the effort from another seed found a form over 0.01 J/m² lower once, by 0.02 J/m². Another orientation can change both values far more. ", "limits": "A real join is often rough, mixed or contaminated. A small repeat has no widely spaced misfit dislocations, and fixes the crystals' orientation and strain."}, "layers_in_r²SCAN": {"lower Ir": {"crystal": "fcc", "surface_cells": 17, "principal_strains_in_the_plane_percent": [1.6, -1.2], "strain_along_the_normal_percent": -0.1}, "upper ZrSi2": {"crystal": "C49", "surface_cells": 4, "principal_strains_in_the_plane_percent": [1.2, -1.5], "strain_along_the_normal_percent": 0.2, "least_angle_between_its_closest_rows_and_those_of_the_crystal_below_deg": 11}, "atoms_added_to_the_lower_and_the_upper_lead's_perfect_face": [-2, 0]}, "resistance": {"by_method": {"r²SCAN": {"specific_resistance_fOhm_m2": 3.57, "conductance_per_fOhm_m2": 0.1925, "perfect_crystal's_ballistic_conductance_per_fOhm_m2": {"lower Ir": 1.89, "upper ZrSi2": 0.369}, "percent_of_channels_reflected": {"lower Ir": 89.8, "upper ZrSi2": 47.8}, "percent_that_must_reflect_for_want_of_a_channel_at_the_same_wavevector_of_this_cell": {"lower Ir": 80.0, "upper ZrSi2": 0.0}, "change_in_the_resistance_on_every_other_k_point_percent": -1.2}, "PBEsol": {"specific_resistance_fOhm_m2": 3.47, "conductance_per_fOhm_m2": 0.198, "perfect_crystal's_ballistic_conductance_per_fOhm_m2": {"lower Ir": 1.91, "upper ZrSi2": 0.378}, "percent_of_channels_reflected": {"lower Ir": 89.6, "upper ZrSi2": 47.7}, "percent_that_must_reflect_for_want_of_a_channel_at_the_same_wavevector_of_this_cell": {"lower Ir": 80.0, "upper ZrSi2": 0.0}, "change_in_the_resistance_on_every_other_k_point_percent": -2.0}, "LAK": {"specific_resistance_fOhm_m2": 3.62, "conductance_per_fOhm_m2": 0.1903, "perfect_crystal's_ballistic_conductance_per_fOhm_m2": {"lower Ir": 1.85, "upper ZrSi2": 0.367}, "percent_of_channels_reflected": {"lower Ir": 89.7, "upper ZrSi2": 48.1}, "percent_that_must_reflect_for_want_of_a_channel_at_the_same_wavevector_of_this_cell": {"lower Ir": 80.0, "upper ZrSi2": 0.0}, "change_in_the_resistance_on_every_other_k_point_percent": -0.9}, "PBEsol+SOC": {"specific_resistance_fOhm_m2": 3.5, "conductance_per_fOhm_m2": 0.196, "perfect_crystal's_ballistic_conductance_per_fOhm_m2": {"lower Ir": 1.81, "upper ZrSi2": 0.377}, "percent_of_channels_reflected": {"lower Ir": 89.1, "upper ZrSi2": 48.0}, "percent_that_must_reflect_for_want_of_a_channel_at_the_same_wavevector_of_this_cell": {"lower Ir": 79.0, "upper ZrSi2": 0.0}, "change_in_the_resistance_on_every_other_k_point_percent": -1.2}}, "range_across_methods_as_percent_of_their_mean": 4.4, "what_it_adds_to_a_via_of_10_by_10_nm_in_r²SCAN_ohm": 35.7, "specific_resistance_if_the_join_scattered_every_electron_at_random_from_r²SCAN's_leads_fOhm_m2": 1.62}, "adhesion": {"lower Ir | upper ZrSi2": {"work_of_adhesion_J_m2": {"r²SCAN": 3.76, "PBEsol": 3.9, "RPBE": 3.09}, "work_functions_of_the_parted_faces_in_r²SCAN_eV": {"lower half": 5.56, "upper half": 4.38}}}, "other_low_forms": [{"r²SCAN_energy_over_the_given_form_J_m2": 0.001, "atoms_added_to_the_lower_and_the_upper_lead's_perfect_face": [0, 0], "r²SCAN_specific_resistance_fOhm_m2": 3.57, "doubts": ["Some of these results are doubtful; see the notes after them."], "notes_on_the_results": {"doubts": ["In r²SCAN: a crystal's potential in the slab strays from its bulk's by over 0.15 eV somewhere, so the slab may be too short."]}}], "with_copper_for_comparison": {"Cu(111) | Ir(111)": {"specific_resistance_fOhm_m2": {"r²SCAN": 0.486, "PBEsol": 0.488, "LAK": 0.503, "PBEsol+SOC": 0.496}, "work_of_adhesion_J_m2": {"r²SCAN": 3.39, "PBEsol": 3.57, "RPBE": 2.62}}, "Cu(111) | ZrSi2(001)": {"specific_resistance_fOhm_m2": {"r²SCAN": 5.24, "PBEsol": 5.07, "LAK": 5.29}, "work_of_adhesion_J_m2": {"r²SCAN": 2.31, "PBEsol": 2.55, "RPBE": 1.75}}}, "bonds_and_charges_in_r²SCAN": {"lower Ir | upper ZrSi2": {"spacing_of_the_two_first_layers_A": 1.85, "their_ranges_of_heights_A": [0.55, 0.68], "pairs_of_the_two_materials": {"Ir-Si": {"shortest_A": 2.26, "within_3.02_A": {"per_nm2": 21.1, "mean_A": 2.43}}, "Ir-Zr": {"shortest_A": 2.6, "within_3.43_A": {"per_nm2": 19.2, "mean_A": 3.03}}}, "atoms_at_the_interface": {"lower Ir": {"Ir": {"atoms": 15, "mean_bader_charge_e": -0.64}}, "upper ZrSi2": {"Zr": {"atoms": 4, "mean_bader_charge_e": 1.7}, "Si": {"atoms": 8, "mean_bader_charge_e": 0.44}}}}, "the leads' deeper relaxed planes": {"lower Ir": {"Ir": {"atoms": 34, "mean_bader_charge_e": 0.0}}, "upper ZrSi2": {"Zr": {"atoms": 12, "mean_bader_charge_e": 1.43}, "Si": {"atoms": 24, "mean_bader_charge_e": -0.74}}}, "net_bader_charge_e_per_nm2": {"lower Ir": -8.9, "upper ZrSi2": 8.9}}, "notes": ["In r²SCAN, PBEsol, LAK and PBEsol+SOC: a crystal's potential in the slab strays from its bulk's by over 0.15 eV somewhere, so the slab may be too short."], "structure": {"about": "The relaxed slab. Its first 34 atoms and its next 36 are perfect crystal, which the lower and the upper lead continue.", "cell_A": [[7.2844, 0.0, 0.0], [-0.2569, 14.9974, 0.0], [0.0, 0.0, 36.0]], "atoms_A": [["Ir", 3.161, 4.71, 8.718], ["Ir", 2.687, 7.357, 8.718], ["Ir", 2.213, 10.003, 8.718], ["Ir", 1.739, 12.65, 8.718], ["Ir", 1.522, 0.299, 8.718], ["Ir", 1.049, 2.946, 8.718], ["Ir", 0.575, 5.592, 8.718], ["Ir", 0.101, 8.239, 8.718], ["Ir", 6.912, 10.886, 8.718], ["Ir", 6.438, 13.532, 8.718], ["Ir", 6.221, 1.181, 8.718], ["Ir", 5.747, 3.828, 8.718], ["Ir", 5.273, 6.474, 8.718], ["Ir", 4.799, 9.121, 8.718], ["Ir", 4.325, 11.768, 8.718], ["Ir", 3.852, 14.414, 8.718], ["Ir", 3.635, 2.064, 8.718], ["Ir", 2.13, 5.888, 6.5], ["Ir", 1.656, 8.534, 6.5], ["Ir", 1.182, 11.181, 6.5], ["Ir", 0.708, 13.827, 6.5], ["Ir", 0.492, 1.477, 6.5], ["Ir", 0.018, 4.123, 6.5], ["Ir", 6.828, 6.77, 6.5], ["Ir", 6.354, 9.416, 6.5], ["Ir", 5.881, 12.063, 6.5], ["Ir", 5.407, 14.71, 6.5], ["Ir", 5.19, 2.359, 6.5], ["Ir", 4.716, 5.005, 6.5], ["Ir", 4.242, 7.652, 6.5], ["Ir", 3.768, 10.299, 6.5], ["Ir", 3.295, 12.945, 6.5], ["Ir", 3.078, 0.594, 6.5], ["Ir", 2.604, 3.241, 6.5], ["Zr", 4.23, 14.547, 24.713], ["Zr", 2.538, 7.048, 24.713], ["Zr", 0.588, 14.547, 24.713], ["Zr", 6.18, 7.048, 24.713], ["Si", 4.312, 9.407, 24.713], ["Si", 2.619, 1.908, 24.713], ["Si", 0.669, 9.407, 24.713], ["Si", 6.261, 1.908, 24.713], ["Si", 2.441, 12.392, 24.713], ["Si", 0.748, 4.893, 24.713], ["Si", 6.083, 12.392, 24.713], ["Si", 4.39, 4.893, 24.713], ["Zr", 2.48, 10.238, 26.549], ["Zr", 0.788, 2.74, 26.549], ["Zr", 6.123, 10.238, 26.549], ["Zr", 4.43, 2.74, 26.549], ["Si", 2.656, 0.381, 26.549], ["Si", 0.706, 7.88, 26.549], ["Si", 6.298, 0.381, 26.549], ["Si", 4.348, 7.88, 26.549], ["Si", 4.27, 12.393, 26.549], ["Si", 2.577, 4.895, 26.549], ["Si", 0.628, 12.393, 26.549], ["Si", 6.219, 4.895, 26.549], ["Zr", 4.23, 14.547, 28.386], ["Zr", 2.538, 7.048, 28.386], ["Zr", 0.588, 14.547, 28.386], ["Zr", 6.18, 7.048, 28.386], ["Si", 4.312, 9.407, 28.386], ["Si", 2.619, 1.908, 28.386], ["Si", 0.669, 9.407, 28.386], ["Si", 6.261, 1.908, 28.386], ["Si", 2.441, 12.392, 28.386], ["Si", 0.748, 4.893, 28.386], ["Si", 6.083, 12.392, 28.386], ["Si", 4.39, 4.893, 28.386], ["Ir", 6.285, 1.101, 15.281], ["Ir", 5.717, 3.828, 15.373], ["Ir", 5.164, 6.444, 15.269], ["Ir", 4.891, 9.049, 15.28], ["Ir", 4.366, 11.799, 15.478], ["Ir", 3.774, 1.969, 15.37], ["Ir", 3.117, 4.734, 15.339], ["Ir", 2.324, 9.946, 15.759], ["Ir", 1.806, 12.757, 15.333], ["Ir", 1.629, 0.35, 15.25], ["Ir", 0.986, 3.008, 15.802], ["Ir", 0.585, 5.672, 15.331], ["Ir", 0.179, 8.229, 15.279], ["Ir", 6.988, 10.88, 15.333], ["Ir", 6.448, 13.518, 15.319], ["Ir", 5.231, 2.339, 13.112], ["Ir", 4.694, 4.982, 13.1], ["Ir", 4.236, 7.637, 13.096], ["Ir", 3.788, 10.285, 13.17], ["Ir", 3.332, 12.95, 13.133], ["Ir", 3.16, 0.592, 13.101], ["Ir", 2.62, 3.222, 13.172], ["Ir", 2.157, 5.904, 13.124], ["Ir", 1.721, 8.54, 13.134], ["Ir", 1.244, 11.19, 13.146], ["Ir", 0.738, 13.847, 13.104], ["Ir", 0.532, 1.487, 13.107], ["Ir", 0.054, 4.111, 13.183], ["Ir", 6.837, 6.765, 13.113], ["Ir", 6.396, 9.421, 13.109], ["Ir", 5.9, 12.056, 13.108], ["Ir", 5.412, 14.673, 13.109], ["Ir", 4.181, 3.521, 10.913], ["Ir", 3.704, 6.175, 10.898], ["Ir", 3.241, 8.827, 10.902], ["Ir", 2.773, 11.471, 10.924], ["Ir", 2.306, 14.125, 10.913], ["Ir", 2.083, 1.766, 10.901], ["Ir", 1.596, 4.412, 10.933], ["Ir", 1.129, 7.068, 10.926], ["Ir", 0.671, 9.712, 10.909], ["Ir", 0.192, 12.353, 10.922], ["Ir", 7.255, 0.014, 10.906], ["Ir", 6.788, 2.658, 10.907], ["Ir", 6.296, 5.288, 10.919], ["Ir", 5.833, 7.952, 10.904], ["Ir", 5.352, 10.587, 10.91], ["Ir", 4.873, 13.222, 10.9], ["Ir", 4.673, 0.885, 10.894], ["Zr", 4.175, 14.517, 16.873], ["Zr", 2.602, 7.197, 16.841], ["Zr", 0.46, 14.437, 17.519], ["Zr", 6.237, 7.217, 17.513], ["Si", 4.322, 9.936, 17.284], ["Si", 2.406, 1.689, 17.198], ["Si", 0.461, 9.577, 17.23], ["Si", 6.205, 2.328, 17.196], ["Si", 2.654, 12.074, 17.334], ["Si", 0.885, 4.85, 17.451], ["Si", 6.036, 12.066, 17.233], ["Si", 4.561, 4.943, 17.214], ["Zr", 2.479, 10.231, 19.276], ["Zr", 0.815, 2.733, 19.193], ["Zr", 6.106, 10.237, 19.346], ["Zr", 4.393, 2.772, 19.18], ["Si", 2.69, 0.343, 19.123], ["Si", 0.834, 7.964, 19.15], ["Si", 6.156, 0.53, 19.05], ["Si", 4.257, 8.0, 19.094], ["Si", 4.278, 12.457, 19.215], ["Si", 2.64, 4.969, 19.108], ["Si", 0.629, 12.325, 19.238], ["Si", 6.261, 4.934, 19.156], ["Zr", 4.221, 14.595, 21.047], ["Zr", 2.558, 7.066, 21.057], ["Zr", 0.565, 14.582, 20.998], ["Zr", 6.186, 7.079, 20.993], ["Si", 4.288, 9.37, 21.06], ["Si", 2.623, 1.88, 21.002], ["Si", 0.69, 9.364, 21.068], ["Si", 6.241, 1.917, 20.986], ["Si", 2.446, 12.407, 21.031], ["Si", 0.776, 4.897, 21.011], ["Si", 6.082, 12.417, 21.039], ["Si", 4.411, 4.903, 21.015], ["Zr", 2.478, 10.235, 22.881], ["Zr", 0.79, 2.731, 22.849], ["Zr", 6.126, 10.237, 22.866], ["Zr", 4.43, 2.731, 22.841], ["Si", 2.646, 0.384, 22.867], ["Si", 0.711, 7.857, 22.885], ["Si", 6.292, 0.404, 22.862], ["Si", 4.355, 7.863, 22.886], ["Si", 4.267, 12.411, 22.883], ["Si", 2.588, 4.896, 22.864], ["Si", 0.628, 12.413, 22.884], ["Si", 6.229, 4.908, 22.856]]}, "run_times": ["r²SCAN relaxation of a bulk crystal, in our DFT code (1 atoms): 6 s on 8 vCPUs (AMD EPYC).", "r²SCAN relaxation of a bulk crystal, in our DFT code (6 atoms): 71 s on 16 vCPUs (Intel Xeon).", "r²SCAN relaxation of the bulk crystals on their common plane lattice, in our DFT code (6 atoms): 65 s on 16 vCPUs (AMD EPYC).", "search for the stack's forms with the learned potentials PET-MAD-XS and PET-MAD, 2 runs (168 atoms): 1,091 to 1,335 s each on 16 vCPUs (AMD EPYC).", "r²SCAN relaxation of the stack, in our DFT code, 6 runs (166 to 172 atoms): 618 to 2,825 s each on 32 vCPUs (AMD EPYC, Intel Xeon).", "r²SCAN single point of a strained bulk crystal, in our DFT code, 2 runs (1 to 6 atoms): 65 to 146 s each on 16 vCPUs (AMD EPYC, Intel Xeon).", "r²SCAN single point, in our DFT code, 4 runs (84 to 169 atoms): 30 to 114 s each on one H100.", "r²SCAN relaxation of one of the parted halves, in our DFT code, 2 runs (84 to 85 atoms): 368 to 602 s each on 16 vCPUs (Intel Xeon).", "r²SCAN single point, in our DFT code, in which at least one calculation stopped for want of memory, 2 runs: 283 to 518 s each on 16 vCPUs (AMD EPYC, AMD EPYC 9R45).", "PBEsol relaxation of a bulk crystal, in our DFT code (1 atoms): 5 s on 8 vCPUs (AMD EPYC).", "PBEsol relaxation of a bulk crystal, in our DFT code (6 atoms): 81 s on 16 vCPUs (Intel Xeon).", "PBEsol single point, in our DFT code, in which at least one calculation stopped for want of memory: 483 s on 16 vCPUs (Intel Xeon).", "PBEsol single point, in our DFT code, 2 runs (85 to 167 atoms): 30 to 50 s each on one H100.", "RPBE relaxation of a bulk crystal, in our DFT code (1 atoms): 5 s on 8 vCPUs (AMD EPYC).", "RPBE relaxation of a bulk crystal, in our DFT code (6 atoms): 65 s on 16 vCPUs (Intel Xeon).", "RPBE single point, in our DFT code, in which at least one calculation stopped for want of memory, 2 runs: 540 to 576 s each on 16 vCPUs (Intel Xeon).", "RPBE single point, in our DFT code, 3 runs (84 to 167 atoms): 20 to 53 s each on one H100.", "PBEsol single point, in our DFT code (84 atoms): 389 s on 16 vCPUs (AMD EPYC).", "PBEsol single point of a strained bulk crystal, in our DFT code (1 atoms): 56 s on 16 vCPUs (Intel Xeon 6975P-C).", "RPBE single point of a strained bulk crystal, in our DFT code (1 atoms): 57 s on 16 vCPUs (AMD EPYC).", "r²SCAN transmission in our DFT code, 2 runs (312 to 314 atoms): 318 to 372 s each on one H100.", "PBEsol transmission in our DFT code (312 atoms): 173 s on one H100.", "LAK transmission in our DFT code (312 atoms): 334 s on one H100.", "PBEsol+SOC transmission in our DFT code (312 atoms): 1,068 s on one H100."]}